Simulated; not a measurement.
{"formula": "EuCu2SiS4", "space_group": "I-42m", "property": "refractive index and optical absorption", "method": {"name": "r²SCAN by independent particles, moved to HSE06's gap, without excitons, local fields, phonons or spin–orbit coupling", "program": "dft", "known_error": "We have no test on magnets, and in our tests on 54 other crystals with direct gaps over 1.2 eV, it missed the refractive index measured below the gap by 3% on average."}, "notes": ["The onsets share the error of HSE06's gap. In our tests on three rock-salt chalcogenides of divalent europium, HSE06's gap was 1 to 1.5 eV narrower than the measured one, and we have no test on its other compounds.", "Coordinates of k are in the reciprocal axes of the conventional cell.", "The remaining notes are on the crystal's structure and ground state.", "r²SCAN can make the volume of a compound of divalent Eu 5% too small.", "r²SCAN puts europium's filled 4f states too high, so the real gap may be much wider than r²SCAN's.", "r²SCAN can choose the wrong magnetic order, or give one to a crystal that really has none."], "caution": "Some of these results are doubtful; see the notes after them.", "values": {"refractive_index_at_long_wavelengths": 2.48, "electronic_permittivity": 6.13, "refractive_index_at_589_nm": 2.64, "refractive_index_at_589_nm_by_polarisation": {"across c": 2.71, "along c": 2.5}, "birefringence_at_long_wavelengths": 0.172, "birefringence_at_589_nm": 0.208, "abbe_number": null, "onset_of_direct_absorption_at_1_per_μm_eV": 2.6, "onset_above_band_gap_eV": 0.4, "onset_of_direct_absorption_at_10_per_μm_eV": 2.91, "direct_absorption_at_589_nm_per_μm": 0, "efficiency_of_an_ideal_solar_cell_0.5_μm_thick_by_direct_absorption_percent": 12.4}, "structure": {"cell": {"a": 6.195, "c": 8.073}, "sites": [["Eu", "2a", 0, 0, 0], ["Cu", "4d", 0, 0.5, 0.25], ["Si", "2b", 0, 0, 0.5], ["S", "8i", 0.1968, 0.1968, 0.3461]], "relaxed_in": "r²SCAN", "starting_structure": "a calculated one from the Alexandria database"}, "ground_state": {"method": "r²SCAN", "program": "dft", "energy_above_hull_meV_per_atom": 28, "magnetic_order": "ferromagnetic", "kind_of_order_is_decided_in_this_method": false}, "notes_on_the_results": {"notes": ["Every transition is moved up by 1.41 eV, which makes the least direct gap 2.20 eV, as in HSE06. That is also its band gap.", "The transition across r²SCAN's least direct gap, at the zone-boundary point k = (0, 0, 1), is weak: its Kane energy 2|p|²/m is 0.14 eV, as a mean over polarisations (0.12 across c and 0.18 along c). That is summed over the 6 transitions within about 0.03 eV of the lowest. The first transition at that point whose mean Kane energy is 1 eV or more lies 1.99 eV higher.", "Direct absorption that is under 1 per μm, but can still matter in a thick piece, begins at the least direct gap of 2.20 eV.", "Some polarisation reaches 1 per μm at 2.43 eV, and at 2.62 eV all of them do, a spread of 0.19 eV. By axis, it is first reached at 2.62 eV across c and 2.43 eV along c.", "Up to 9 eV, the mean ε₂, smoothed by 0.1 eV, has peaks of 1.6 at 3.0 eV, 1.9 at 3.5 eV and 6.7 at 5.6 eV.", "The mean index rises by 0.1526 from 656 to 486 nm, for an Abbe number of 10.8, which doesn't count, since the crystal absorbs at or near those wavelengths.", "Sunlight (AM1.5G) offers 10.6 mA/cm² above the band gap of 2.20 eV, of which a film 500 nm thick on a mirror, with no reflection at its front, absorbs 7.1. With only the radiative loss of a perfect absorber with that gap, a film's efficiency would be 12.4%. That is as uncertain as the absorption near the edge.", "The shift exceeds the gap that it corrects, so the strength of the absorption near the edge is uncertain. Where that absorption is strong, the index is uncertain too, even at long wavelengths. In a magnet one shift for all transitions is crude, and those within an ion's own shell, which colour many such crystals, are missing. r²SCAN misplaces the f levels of Eu, so the transitions from or to them are unreliable.", "The remaining notes are on the crystal's structure and ground state.", "The magnetic order is undecided, since the lowest states are too close to rank with confidence.", "The gap depends on the order: in r²SCAN and on the same k-points, another state, with opposed spins and no net moment, has a gap that is 0.08 eV wider."]}, "run_times": {"this_property": ["HSE06 single point with band energies (8 atoms, 75 k-points, bands at 5 k-points, spin-polarised): 34 s on 16 vCPUs (Intel Xeon).", "r²SCAN single point with independent-particle optics (8 atoms, 360 k-points, 88 bands, k·p interpolation between the k-points, spin-polarised): 2.6 min on 4 vCPUs (Intel Xeon).", "r²SCAN single point with independent-particle optics (8 atoms, 360 k-points, 1 k-point for the optics, 24 empty bands, spin-polarised): 2.4 min on 4 vCPUs (Intel Xeon).", "Together these used 29 vCPU-minutes."]}}